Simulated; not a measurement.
{"formula": "Ca3CuZn8", "space_group": "R3m", "property": "Bader charges", "method": {"name": "r²SCAN, with Bader's analysis of the density", "program": "our DFT code", "known_error": "In our tests on over 100 crystals, our DFT code's and VASP's mean charges of an element differed by 0.01 e in the median, and by about 0.3 e at most, in perchlorates, where our DFT code's match a calculation with all the electrons."}, "notes": ["Sites are numbered by element in the order of the structure's list, and are given only where an element's atoms differ by 0.05 e or more.", "A Bader charge is not an oxidation state: in a salt it's usually smaller, and in an alloy it also counts how the atoms share the space.", "Our own script averages the atoms' charges, and gives any maximum of the density on a bond between two like atoms of a non-metal or metalloid to those atoms.", "Electrons between the atoms, as in an electride, count as an atom's unless the density has a maximum there."], "values": {"mean_charges_e": {"Ca": 1.3, "Cu": -0.27, "Zn": -0.45}, "charges_of_unlike_sites_e": {"Zn1": -0.23, "Zn2": -0.68, "Zn3": -0.42, "Zn4": -0.48}, "mean_basin_volumes_Å3": {"Ca": 13.9, "Cu": 19.4, "Zn": 19.4}}, "structure": {"cell": {"a": 5.36, "c": 26.108}, "sites": [["Ca", "3a", 0, 0, 0], ["Ca", "3a", 0, 0, 0.1272], ["Ca", "3a", 0, 0, 0.5103], ["Cu", "3a", 0, 0, 0.6393], ["Zn", "3a", 0, 0, 0.3147], ["Zn", "3a", 0, 0, 0.8167], ["Zn", "9b", 0.1668, 0.8332, 0.9008], ["Zn", "9b", 0.1685, 0.8315, 0.3962]], "relaxed_in": "r²SCAN", "starting_structure": "a calculated one from the Alexandria database"}, "ground_state": {"method": "r²SCAN", "program": "our DFT code", "energy_above_hull_meV_per_atom": 112, "magnetic_order": "none"}, "run_times": {"this_property": ["Our DFT code, r²SCAN single point with Bader charges (12 atoms, 500 k-points): 78 s on 4 vCPUs (Intel Xeon)."]}}